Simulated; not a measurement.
{"material": "amorphous La₆₇Hf₂₅Ta₈ oxide", "nominal_atomic_percent": {"Hf": 9.24, "La": 24.77, "O": 63.03, "Ta": 2.96}, "how_its_cells_were_made": "The learned potential PET-MAD-S 1.6 cooled 6 melts of about 101 atoms (starting temperature 3900 to 4500 K) at 86 to 99 K/ps, with its pressure corrected to DFT's, to 45% of their starting temperature, and then to 300 K in a few ps. VASP, in r²SCAN+rVV10 without spin, then relaxed each glass's atoms and volume at 0 K. Springs kept the hot anions from pairing. So fast a quench leaves more disorder than a real glass has, and the composition may really crystallise or unmix.", "cell": "Number 6 of 6. One cell's values scatter about the glass's.", "atoms_in_the_cell": {"Hf": 10, "La": 25, "O": 65, "Ta": 3}, "structure": {"method": "A learned potential's quench, last relaxed in r²SCAN+rVV10 by our DFT code.", "cubic_cell_side_angstrom": 11.695, "positions_angstrom": {"Hf": [[3.0, 0.44, 1.37], [7.46, 1.02, 6.59], [1.93, 6.59, 1.85], [9.74, 0.0, 4.48], [8.87, 9.14, 7.11], [1.35, 3.42, 11.22], [10.24, 6.09, 5.29], [3.1, 3.98, 8.64], [4.38, 6.71, 7.68], [2.07, 4.87, 5.17]], "La": [[5.59, 11.0, 4.11], [2.51, 0.79, 9.15], [5.52, 10.06, 8.23], [0.74, 10.18, 7.31], [4.95, 8.29, 1.75], [0.35, 9.21, 3.48], [7.56, 4.45, 7.62], [4.08, 3.39, 2.15], [7.56, 7.41, 10.16], [0.07, 3.53, 2.69], [10.8, 8.93, 10.66], [5.6, 5.91, 4.49], [2.59, 9.03, 10.4], [5.84, 2.5, 10.21], [9.45, 0.4, 9.1], [9.77, 4.41, 10.57], [0.08, 6.23, 8.46], [8.38, 3.16, 4.1], [1.77, 0.76, 4.39], [11.55, 0.36, 0.82], [9.6, 6.88, 2.04], [0.02, 2.58, 7.08], [8.36, 10.56, 1.16], [4.29, 2.2, 6.03], [4.26, 5.77, 10.98]], "O": [[4.28, 2.32, 8.33], [8.85, 8.48, 0.44], [4.56, 5.83, 2.16], [1.89, 1.19, 11.47], [0.24, 5.38, 6.14], [2.62, 8.02, 3.17], [10.25, 1.74, 3.37], [4.74, 7.73, 9.38], [10.15, 3.98, 8.3], [3.36, 6.46, 5.65], [5.61, 0.14, 6.34], [7.15, 0.66, 11.46], [7.8, 11.03, 7.77], [0.98, 3.04, 4.79], [8.88, 10.06, 5.37], [1.5, 11.11, 2.37], [1.33, 5.49, 3.44], [9.85, 11.16, 11.19], [7.55, 2.02, 8.44], [11.66, 0.59, 8.44], [9.9, 6.75, 10.02], [0.37, 5.01, 10.53], [7.18, 6.73, 2.72], [6.36, 9.69, 10.83], [6.49, 4.05, 2.97], [4.89, 0.11, 9.85], [5.09, 8.42, 4.09], [4.29, 8.58, 6.76], [7.69, 0.66, 4.39], [7.61, 5.01, 9.85], [6.11, 10.51, 1.81], [0.84, 10.21, 11.34], [8.51, 4.98, 0.99], [0.22, 7.5, 1.48], [3.09, 7.46, 0.4], [2.55, 3.73, 6.77], [1.43, 8.61, 5.59], [10.15, 10.69, 2.67], [5.98, 6.05, 6.69], [6.67, 2.82, 5.94], [5.71, 4.07, 0.34], [2.08, 4.71, 0.98], [1.35, 3.0, 9.13], [9.5, 1.33, 6.22], [10.17, 9.88, 8.42], [4.04, 0.9, 3.28], [4.95, 4.9, 8.8], [6.17, 6.77, 0.25], [10.37, 7.63, 4.03], [8.58, 5.02, 5.6], [4.68, 1.32, 0.61], [1.97, 2.12, 2.17], [3.84, 4.0, 4.42], [3.82, 10.43, 0.49], [9.92, 7.39, 6.85], [3.32, 10.39, 4.82], [0.77, 8.35, 9.07], [2.61, 5.98, 8.55], [3.39, 3.54, 10.66], [2.16, 0.95, 6.67], [7.29, 8.41, 8.05], [11.61, 11.11, 5.1], [2.81, 10.33, 8.51], [10.08, 4.92, 3.51], [11.26, 2.76, 0.29]], "Ta": [[5.58, 11.26, 11.55], [6.73, 5.29, 1.47], [3.29, 8.54, 5.06]]}}, "density": {"method": "The volume that VASP's r²SCAN+rVV10 gave after the learned potential's quench.", "known_error": "It was 4% from the measured density (root mean square) in 45 oxide glasses and dense films.", "g_per_cm3": 7.1}, "thermal_conductivity": {"method": "Calculated by the harmonic theory of Allen and Feldman, in r²SCAN+rVV10 without spin, by our plane-wave PAW DFT code. That relaxed the cell's atoms again at its volume, to 0.003 eV/Å, and found its force constants by perturbation theory, at 500 eV and Γ. They were interpolated to 4×4×4 wavevectors, with the long-ranged forces of the Born charges. A mode's diffusivity sums its couplings to the others by the heat flux, and we gave that sum's delta function a Gaussian's standard deviation of 0.86 meV, which is four spacings of the lower half of the modes. The modes have Bose–Einstein statistics, and the structure is frozen at every temperature. Anharmonicity, the long free paths of sound waves, any electrons' heat and a film's interfaces are left out.", "known_error": "It usually reads low, and it failed its check on films. For about 55 bulk oxide glasses at room temperature, it gave a median 0.8 of the measured value, and 0.65 to 1.1 for eight in ten. About a quarter of those were measured as diffusivities, which we multiplied by our own heat capacities. For 19 oxide and nitride films the median was 0.8 too, but that range was 0.5 to 1.6, and it predicted the changes between one laboratory's films no better than assuming none. In–Zn and In–Ga–Zn oxides read 0.45 to 0.75, and no oxide of Hf or Zr could be checked. Other temperatures are nearly unchecked, and the cold values can be much lower still, as Si₃N₄'s was at 100 K.", "at_300_k_w_per_m_k": 0.72, "along_x_y_and_z_at_300_k_w_per_m_k": [0.695, 0.705, 0.76], "by_temperature_w_per_m_k": {"100 K": 0.408, "150 K": 0.537, "200 K": 0.624, "250 K": 0.681, "300 K": 0.72, "400 K": 0.765, "500 K": 0.789, "600 K": 0.803}}, "dielectric_response": {"method": "Perturbation theory in r²SCAN+rVV10 by our DFT code, on a shifted 2×2×2 mesh, with the ions' part from the harmonic modes at Γ. One soft mode can dominate that part in a cell.", "known_error": "These weren't themselves checked against measurements. In 356 oxide cells both constants were a median 2% above those of a method in VASP, whose static constant erred by about 25% against measured oxides. That one was 1.6 to 1.8 times too high for five of nine films with much La or Zr, and only 0.4 to 0.6 of the four highest measured constants, those of Nb₂O₅, SrTa₂O₆, LaLuO₃ and a bismuth borate.", "electronic_dielectric_constant": 4.22, "static_dielectric_constant": 23.8, "mean_born_charges_e": {"Hf": 4.76, "La": 4.14, "O": -2.59, "Ta": 5.7}}, "run_times": ["r²SCAN+rVV10 relaxation, perturbation theory with a field and Allen–Feldman sums in our DFT code (103 atoms): 912 s on 16 vCPUs (AMD EPYC)."]}